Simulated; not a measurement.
{"formula": "Dy", "space_group": "P6_3/mmc", "property": "the elastic constants, and the bulk, shear and Young's moduli", "method": {"name": "small strains, starting from the crystal as relaxed in r²SCAN+D3", "program": "our DFT code", "run_in": "r²SCAN+D3", "as_run": ["Our DFT code strained the relaxed crystal, in r²SCAN+D3."], "in_general": "The cell is strained slightly along each independent direction, its atoms are relaxed, and the elastic constants are read from the stresses, in the ground state's own method and magnetic order. The moduli are Hill's means for a dense polycrystal at 0 K. They say how a perfect crystal gives at first, and nothing of when it yields or breaks. Our DFT code, VASP or ABINIT gives the forces and stresses, and our own scripts fit the constants to them. Outside our DFT code they also relax the atoms, and they correct VASP's stress for its cutoff.", "caveats": ["Our PAW files hold the 4f electrons of Dy in the core, as those of a trivalent ion, so its 4f moments and levels are left out unless a method treats that shell by name."]}, "notes": ["Our DFT code strained the relaxed crystal, in r²SCAN+D3."], "structure": {"cell": {"a": 3.574, "c": 5.702}, "sites": [["Dy", "2c", "1/3", "2/3", 0.25]], "relaxed_in": "r²SCAN+D3", "starting_structure": "a measured one from the Crystallography Open Database"}, "values": {"bulk_modulus_in_GPa": 43, "shear_modulus_in_GPa": 30, "Young's_modulus_in_GPa": 73}, "notes_on_the_results": {"notes": ["Elastic constants in GPa (atoms relaxed under strains of about 2%, x along a and y in the plane of a and b): C₁₁ = 86.1, C₁₂ = 29.0, C₁₃ = 16.4, C₃₃ = 88.8, C₄₄ = 28.0.", "A polycrystal, by Hill's mean: bulk modulus 42.7 GPa, shear modulus 30.0 GPa, Young's modulus 72.9 GPa, Poisson's ratio 0.22."]}, "run_times": {"this_calculation": ["Our DFT code, r²SCAN+D3 relaxation in a fixed cell for the elastic constants, 5 runs (2 atoms, 7,935 k-points, spin-polarised): from 11 s (1 step) to 79 s (3 steps) on 16 vCPUs, summing to 3.5 min."]}}